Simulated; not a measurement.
{"title": "First ligand exchange, on hydroxylated α-Al₂O₃(0001), with 5.1 terminal OH and 5.1 bridging OH per nm²: AlMe₃ monomer binds at O–H and loses Me as CH₄", "sort": "first ligand exchange", "process": "Steps of this sort occur in a precursor's half-cycle of atomic layer deposition. These molecules and this surface are one of many combinations that were calculated for comparison, and need not be a working process.", "equation": "O–H* + AlMe₃ → O–AlMe₂* + CH₄", "notation": "A star marks what is bound to the surface. Me is methyl. AlMe₃ arrives as a monomer. Such compounds can form dimers or chains, and the energies leave out what it takes to part those.", "surface": "hydroxylated α-Al₂O₃(0001), with 5.1 terminal OH and 5.1 bridging OH per nm²", "molecules": ["AlMe₃, trimethylaluminium (TMA)", "CH₄, methane"], "series": [{"series": "on several surfaces: AlMe₃ monomer binds at X–H and loses Me as CH₄", "what_changes": "the surface", "here": "hydroxylated α-Al₂O₃(0001), with 5.1 terminal OH and 5.1 bridging OH per nm²"}, {"series": "on hydroxylated α-Al₂O₃(0001), with 5.1 terminal OH and 5.1 bridging OH per nm²: MMe₃ binds at O–H and loses Me as CH₄", "what_changes": "the central atom M", "here": "Al (monomer)"}, {"series": "on hydroxylated α-Al₂O₃(0001), with 5.1 terminal OH and 5.1 bridging OH per nm²: AlL₃ binds at O–H and loses L as HL", "what_changes": "the ligand L", "here": "Me (monomer)"}, {"series": "on hydroxylated α-Al₂O₃(0001), with 5.1 terminal OH and 5.1 bridging OH per nm²: a precursor of Al binds at O–H and loses Me as CH₄", "what_changes": "the rest of the precursor", "here": "AlMe₃ monomer"}], "method": {"slab": "The slab was cut from the bulk crystal, with 4 Al–O₃–Al layers, of which the lowest is held. Water was split on it, at places that were sought with the learned potential PET-MAD and ranked in r²SCAN+rVV10. Its back has the same ending, which is held too. The cell has r²SCAN+rVV10's own lattice constants. For this record DFT relaxed all but the 56 held atoms of the slab's 182 (Al₅₆H₂₈O₉₈), in a periodic cell of 12.58 by 12.58 Å at 120° (1.37 nm²) that is 27.5 Å high. Any DFT that went into making the slab beforehand, as for its lattice constants, was done in our DFT code, another plane-wave PAW code.", "dft": "Plane-wave PAW DFT in VASP 6.6.1, with a cutoff of 500 eV, the Γ point alone, Gaussian smearing of 0.01 eV and a dipole correction. Each gas is one molecule in a box, at the same cutoff. The PAW datasets are VASP's Al, C_GW_new, H_GW and O_GW_new, whose projectors are applied in real space on slabs. Structures were converged on r²SCAN+rVV10's own forces, to 0.03 eV/Å unless a doubt says otherwise, by our optimiser, in which a learned potential only chooses the next point. Each energy is then a single point from a fresh start, with its total moment held at a whole number. Where a closed shell on a slab had orbitals that polarise easily, or a narrow gap, a start with opposed moments was tried too, and a triplet if that won, if the gap was narrow or, in r²SCAN+rVV10, if one atom had filled and empty levels close together. A molecule with a small gap was tried at other total moments. Other methods began from r²SCAN+rVV10's moments, and on a slab kept an open shell's total. The lowest state is given, and that search can miss a lower one. The values in HSE06-D3(BJ), rev-vdW-DF2 and RPBE are such single points on r²SCAN+rVV10's structures, and not those methods' own minima or saddles. RPBE has no dispersion term, so can put a state that dispersion binds, as it does a large adsorbed molecule, far too high. Short launches in RPBE start each run, seed its spins, and print the charges of r²SCAN+rVV10's orbitals, which they then hold still. Their energies and forces, of which VASP can warn, aren't used.", "search": "Paths were searched with the potential PET-MAD (PET-MAD-S 1.6, learned from r²SCAN without spin), with D3(BJ) added. From 26 choices of reacting atoms it relaxed 224 poses with the bonds half made, tried to climb from 32 of them to saddles, and drove the bonds from 20 other starts, and found 36 paths, repeats included. The choices were of these sorts: at an OH bonded to one Al, with that group's own hydrogen; at an OH bonded to three Al, with that group's own hydrogen; at an OH bonded to three Al, with the proton of a neighbour, an OH bonded to one Al; at an OH bonded to one Al, with the proton of a neighbour, an OH bonded to three Al; at an O atom bonded to three Al, with the proton of a neighbour, an OH bonded to three Al; at an OH bonded to three Al, with that group's own hydrogen, from a start that also touches an O atom bonded to three Al; at an OH bonded to one Al, with that group's own hydrogen, from a start that also touches an O atom bonded to three Al; at an OH bonded to three Al, with that group's own hydrogen, from a start that also touches an OH bonded to one Al. A second learned potential made 180 further searches for saddles and relaxed 200 poses of the adsorbed gas. 8 of the lowest paths were then tried in DFT. The record gives one that runs downhill from the gas if there is one, and otherwise the lowest, preferring those without side reactions. Each saddle has a negative curvature in DFT, and was followed down on both sides. A lower path, or another reaction altogether, may exist. Any barrier between the gas and the path's start wasn't searched for in DFT.", "zero_point_terms": "They are harmonic, from the vibrations of 20 atoms at and around the reacting bonds, with all the others held. Each is for r²SCAN+rVV10's own states, and needn't suit a method whose value is between others. DFT's are from central differences of 0.03 Å, which soften the turning of an X–H, so that a free H₂'s or HF's reads up to about 200i cm⁻¹. "}, "known_errors": ["This sort of step missed our check against measurements. Against 4 measured apparent activation energies, of silanes with silica's OH and of water with Al–CH₃, with zero-point terms added, r²SCAN+rVV10 was off by 0.27 eV on average (31% of their mean size), and too low in 2. On the same structures the error was 0.26 eV (30%) in HSE06-D3(BJ), 0.28 eV (33%) in rev-vdW-DF2, 0.48 eV (56%) in RPBE. Of 5 differences over 0.3 eV between those cases, r²SCAN+rVV10 had the right sign in 3, and was off by 0.45 eV (55%) on average. One reference was measured in supercritical CO₂, and one is our slope through two measured rates. No barrier of a metal precursor, or on a nitride, was checked. As a rough test of energies, one molecule's ligand exchanges in r²SCAN+rVV10 released this share of a whole cycle's measured heat, which includes the film's condensation: 72% for Al₂O₃. These checks, and any counts of repeated searches, are from calculations in our DFT code, another code. On our DFT code's structures for 81 cases, VASP's barriers and energies differed from that code's by a mean 0.016 eV in r²SCAN+rVV10 (1.4% of their mean size), by 0.009 eV or less in HSE06-D3(BJ) and RPBE (under 1%), and by 0.031 eV in rev-vdW-DF2 (3%). In the 38 quickest of 64 cases that were repeated whole, r²SCAN+rVV10's values differed by a median 0.013 eV (1%). But three of those searches ended with another path or site, and had values up to fourfold, or 1.5 eV, apart.", "In 97 random steps of this kind, searched with one potential, a second search with twice the tries found a path more than 0.1 eV lower, or one with no barrier, in 16, where barriers averaged 0.9 eV. Three slower ones hadn't ended, and neither search can find a mechanism that wasn't among its routes.", "In our DFT code, a finer k-mesh moved barriers and reaction energies by under 0.01 eV on average (under 1%), and by 0.17 eV at most.", "Energies are electronic ones, extrapolated to no smearing, with no zero-point, thermal or entropy terms and no spin–orbit coupling. They hold for this slab and coverage, and the slab's size wasn't varied for this case."], "doubts": ["Some of these results are doubtful; see the notes after them."], "reacting_bonds": {"site_and_mechanism": "at an OH bonded to one Al, with the proton of a neighbour, an OH bonded to three Al", "bonds_to_form": ["H163–C184", "Al183–O170"], "bonds_to_break": ["O151–H163", "Al183–C184"]}, "outcome": "One saddle was found on the path.", "values": [{"quantity": "barrier", "definition": "The energy of the saddle less that of the path's start.", "eV": {"r²SCAN+rVV10": 0.59, "HSE06-D3(BJ)": 0.63, "rev-vdW-DF2": 0.55, "RPBE": 0.77}, "agreement": "The slab's 3 methods with dispersion span 0.08 eV, or 14% of r²SCAN+rVV10's value.", "zero_point_term_to_add_eV": {"r²SCAN+rVV10": -0.11}}, {"quantity": "saddle's energy from the gas", "definition": "The energy of the saddle less that of the reactants apart. It's negative where the saddle lies below the gas's level.", "eV": {"r²SCAN+rVV10": -0.89, "HSE06-D3(BJ)": -0.81, "rev-vdW-DF2": -0.65, "RPBE": 0.59}, "agreement": "The slab's 3 methods with dispersion agree on the sign, and span 0.24 eV, or 27% of r²SCAN+rVV10's value. RPBE, without dispersion, has the opposite sign to r²SCAN+rVV10.", "zero_point_term_to_add_eV": {"r²SCAN+rVV10": -0.02}}, {"quantity": "reverse barrier", "definition": "The energy of the saddle less that of the path's end.", "eV": {"r²SCAN+rVV10": 1.48, "HSE06-D3(BJ)": 1.51, "rev-vdW-DF2": 1.53, "RPBE": 1.93}, "agreement": "The slab's 3 methods with dispersion span 0.05 eV, or 3% of r²SCAN+rVV10's value.", "zero_point_term_to_add_eV": {"r²SCAN+rVV10": -0.12}}, {"quantity": "adsorption energy", "definition": "The energy of the path's start less that of the reactants apart. It's negative where the gas binds, before it reacts. Only places near the reacting sites were searched.", "eV": {"r²SCAN+rVV10": -1.47, "HSE06-D3(BJ)": -1.44, "rev-vdW-DF2": -1.21, "RPBE": -0.18}, "agreement": "The slab's 3 methods with dispersion agree on the sign, and span 0.26 eV, or 18% of r²SCAN+rVV10's value. RPBE, without dispersion, has the same sign as r²SCAN+rVV10.", "zero_point_term_to_add_eV": {"r²SCAN+rVV10": 0.09}}, {"quantity": "reaction energy", "definition": "The energy of the products apart less that of the reactants apart. It's negative where the step releases energy. The surface after was relaxed from this path's end, and may not be in its lowest form.", "eV": {"r²SCAN+rVV10": -2.82, "HSE06-D3(BJ)": -2.71, "rev-vdW-DF2": -2.62, "RPBE": -1.76}, "agreement": "The slab's 3 methods with dispersion agree on the sign, and span 0.20 eV, or 7% of r²SCAN+rVV10's value. RPBE, without dispersion, has the same sign as r²SCAN+rVV10.", "zero_point_term_to_add_eV": {"r²SCAN+rVV10": 0.06}}, {"quantity": "reaction energy to the lowest product found", "definition": "The same equation's energy, to the lowest product of a separate search over sites and conformers, which a learned potential proposed and DFT relaxed. No path to that product was calculated. This case's series take this value. Its route or site, before it relaxed: at an OH bonded to one Al, with the proton of a neighbour, an OH bonded to three Al. In it O151 is bonded to Al155, Al130 and Al124; O170 is bonded to H177, Al155 and Al183; Al183 is bonded to O170, O174, C192 and C184.", "eV": {"r²SCAN+rVV10": -3.07, "HSE06-D3(BJ)": -3.0, "rev-vdW-DF2": -2.87, "RPBE": -2.22}, "agreement": "The slab's 3 methods with dispersion agree on the sign, and span 0.20 eV, or 7% of r²SCAN+rVV10's value. RPBE, without dispersion, has the same sign as r²SCAN+rVV10."}, {"quantity": "reaction energy before anything leaves", "definition": "The energy of the path's end less that of the reactants apart.", "eV": {"r²SCAN+rVV10": -2.37, "HSE06-D3(BJ)": -2.32, "rev-vdW-DF2": -2.19, "RPBE": -1.33}, "agreement": "The slab's 3 methods with dispersion agree on the sign, and span 0.18 eV, or 8% of r²SCAN+rVV10's value. RPBE, without dispersion, has the same sign as r²SCAN+rVV10.", "zero_point_term_to_add_eV": {"r²SCAN+rVV10": 0.1}}, {"quantity": "desorption energy of what leaves", "definition": "The energy of the products apart less that of the path's end. It includes the surface's relaxation afterwards, and no barrier to it was searched for.", "eV": {"r²SCAN+rVV10": -0.45, "HSE06-D3(BJ)": -0.39, "rev-vdW-DF2": -0.44, "RPBE": -0.43}, "agreement": "The slab's 3 methods with dispersion agree on the sign, and span 0.06 eV, or 13% of r²SCAN+rVV10's value. RPBE, without dispersion, has the same sign as r²SCAN+rVV10.", "zero_point_term_to_add_eV": {"r²SCAN+rVV10": -0.04}}], "rate_constants": {"about": "log₁₀ of rates in s⁻¹ over one saddle at one site, by harmonic transition-state theory. Each takes its method's energies, and r²SCAN+rVV10's quantum vibrations of the atoms that the zero-point terms cover, with those under 50 cm⁻¹ raised to that. The spread is that of the methods with dispersion. It isn't the whole error, since tunnelling, other paths, anharmonic motion and the other atoms' entropy are left out. None is given where a barrier is too low for the theory, or from a molecule that the method binds by under 3kT. They haven't been checked against measurements, and aren't rates of growth or etching.", "tables": [{"of": "From the gas over the saddle. It's for a free site and an ideal gas at 1 Torr, and holds while adsorbed molecules mostly desorb again. None is given where they would mostly fill the site.", "rates": [{"celsius": 400, "log10_per_second": {"r²SCAN+rVV10": null, "HSE06-D3(BJ)": null, "rev-vdW-DF2": 4.3, "RPBE": -5.0}}]}, {"of": "From the path's start over the saddle. The molecule can desorb instead, so this doesn't rank gases by how readily they react.", "rates": [{"celsius": 100, "log10_per_second": {"r²SCAN+rVV10": 5.9, "HSE06-D3(BJ)": 5.3, "rev-vdW-DF2": 6.4, "RPBE": null}, "spread_in_decades": 1.1}, {"celsius": 200, "log10_per_second": {"r²SCAN+rVV10": 7.3, "HSE06-D3(BJ)": 6.8, "rev-vdW-DF2": 7.7, "RPBE": null}, "spread_in_decades": 0.9}, {"celsius": 300, "log10_per_second": {"r²SCAN+rVV10": 8.2, "HSE06-D3(BJ)": 7.8, "rev-vdW-DF2": 8.5, "RPBE": null}, "spread_in_decades": 0.7}, {"celsius": 400, "log10_per_second": {"r²SCAN+rVV10": 8.8, "HSE06-D3(BJ)": 8.5, "rev-vdW-DF2": 9.1, "RPBE": null}, "spread_in_decades": 0.6}]}]}, "notes": ["HSE06-D3(BJ)'s exact exchange is on VASP's coarser grid (PRECFOCK = Fast). "], "states": {"about": "All of these are r²SCAN+rVV10's, unless a key names another method. An atom's number is its place in the cell, and a bonded neighbour is any atom within about 1.3 times the sum of the covalent radii, which at a saddle can be a mere contact. Energies count from the surface before the step, with any arriving gas far away. An imaginary wavenumber is from DFT's curvature along a direction that the optimiser's model gave, so its size is roughly a lower limit. Stiff vibrations are the harmonic ones above 1300 cm⁻¹, of the atoms around the reacting bonds alone. A slab's gap and edges are those of the whole thin slab at its k-points, surface states and underside included, so they aren't the material's own. Where a molecule has no bound empty level, its LUMO is a state of its box. The dipole is the whole cell's, and is positive where its positive end is on top. Bader's charges are from VASP's smooth valence density, in basins that critic2 found, and in tests lay up to 0.23 e from those of our DFT code (about 6% of Si's, and 10% of H's). ", "in_order": [{"state": "the surface before the step", "is": "a minimum", "lengths_Å": {"O151–H163": 0.97}, "stiff_vibrations_per_cm": [3627, 3880], "bonded_neighbours_Å": {"O151": "H163 0.97, Al155 1.85, Al130 1.92, Al124 2.10", "H163": "O151 0.97", "O170": "H177 0.96, Al155 1.70"}, "bader_charges_e": {"O151": -1.53, "H163": 0.67, "O170": -1.45}, "gap_eV": {"r²SCAN+rVV10": 5.72, "HSE06-D3(BJ)": 6.73}, "band_edges_from_the_vacuum_eV": {"r²SCAN+rVV10": {"highest_filled": -7.48, "lowest_empty": -1.76}, "HSE06-D3(BJ)": {"highest_filled": -8.36, "lowest_empty": -1.63}}, "dipole_e_Å": -0.02}, {"state": "the arriving gas", "is": "a molecule of AlC₃H₉", "lengths_Å": {"Al183–C184": 1.95}, "bonded_neighbours_Å": {"Al183": "C188 1.95, C184 1.95, C192 1.95", "C184": "H187 1.09, H186 1.10, H185 1.10, Al183 1.95"}, "bader_charges_e": {"Al183": 2.25, "C184": -0.64}, "homo_lumo_gap_eV": {"r²SCAN+rVV10": 5.73, "HSE06-D3(BJ)": 6.39}}, {"state": "the path's start", "is": "a minimum", "energy_eV": -1.47, "lengths_Å": {"H163–C184": 2.32, "Al183–O170": 1.92, "O151–H163": 0.98, "Al183–C184": 2.0}, "bonded_neighbours_Å": {"O151": "H163 0.98, Al155 1.82, Al130 1.94, Al124 2.14", "H163": "O151 0.98", "O170": "H177 0.97, Al155 1.77, Al183 1.92", "Al183": "O170 1.92, C188 1.96, C192 1.97, C184 2.00", "C184": "H187 1.10, H185 1.10, H186 1.10, Al183 2.00"}, "bader_charges_e": {"O151": -1.53, "H163": 0.66, "O170": -1.52, "Al183": 2.32, "C184": -0.56, "sum over the atoms from the gas": 0.03}, "gap_eV": {"r²SCAN+rVV10": 4.25, "HSE06-D3(BJ)": 5.03}, "dipole_e_Å": -0.31}, {"state": "the saddle", "is": "a saddle", "energy_eV": -0.89, "lengths_Å": {"H163–C184": 1.43, "Al183–O170": 1.84, "O151–H163": 1.24, "Al183–C184": 2.09}, "angles_deg": {"O151–H163–C184": 169, "Al183–C184–H163": 91, "C184–Al183–O170": 104}, "imaginary_wavenumber_per_cm": 1124, "bonded_neighbours_Å": {"O151": "H163 1.24, Al155 1.77, Al130 1.91, Al124 2.07", "H163": "O151 1.24", "O170": "H177 0.97, Al155 1.80, Al183 1.84", "Al183": "O170 1.84, C188 1.95, C192 1.96, C184 2.09", "C184": "H185 1.09, H186 1.10, H187 1.11, Al183 2.09"}, "bader_charges_e": {"O151": -1.55, "H163": 0.49, "O170": -1.52, "Al183": 2.33, "C184": -0.71}, "gap_eV": {"r²SCAN+rVV10": 5.02, "HSE06-D3(BJ)": 5.82}, "dipole_e_Å": 0.15}, {"state": "the path's end", "is": "a minimum", "energy_eV": -2.37, "lengths_Å": {"H163–C184": 1.09, "Al183–O170": 1.78, "O151–H163": 3.1, "Al183–C184": 2.63}, "bonded_neighbours_Å": {"O151": "Al155 1.71, Al130 1.80, Al124 1.86", "H163": "C184 1.09", "O170": "H177 0.97, Al183 1.78, Al155 1.85", "Al183": "O170 1.78, C192 1.93, C188 1.93", "C184": "H186 1.09, H163 1.09, H187 1.09, H185 1.10"}, "bader_charges_e": {"O151": -1.65, "H163": 0.07, "O170": -1.53, "Al183": 2.31, "C184": -0.14}, "gap_eV": {"r²SCAN+rVV10": 5.26, "HSE06-D3(BJ)": 6.19}, "dipole_e_Å": 0.81}, {"state": "the surface after the step", "is": "a minimum", "lengths_Å": {"Al183–O170": 1.88}, "bonded_neighbours_Å": {"O151": "Al155 1.72, Al130 1.80, Al124 1.89", "O170": "H177 0.97, Al155 1.84, Al183 1.88", "Al183": "O170 1.88, O175 1.94, C188 1.95, C192 1.95"}, "bader_charges_e": {"O151": -1.65, "O170": -1.51, "Al183": 2.37}, "gap_eV": {"r²SCAN+rVV10": 5.1, "HSE06-D3(BJ)": 5.87}, "band_edges_from_the_vacuum_eV": {"r²SCAN+rVV10": {"highest_filled": -6.68, "lowest_empty": -1.58}, "HSE06-D3(BJ)": {"highest_filled": -7.33, "lowest_empty": -1.45}}, "dipole_e_Å": 0.48, "other_bonds_since_the_reactants": "O175–Al183 formed"}, {"state": "the leaving gas", "is": "a molecule of CH₄", "lengths_Å": {"H163–C184": 1.09}, "bonded_neighbours_Å": {"H163": "C184 1.09", "C184": "H187 1.09, H185 1.09, H163 1.09, H186 1.09"}, "bader_charges_e": {"H163": -0.01, "C184": 0.12}, "homo_lumo_gap_eV": {"r²SCAN+rVV10": 9.67, "HSE06-D3(BJ)": 10.15}}]}, "structures": {"about": "Positions in Å of the reacting groups and the atoms that hold them, with the vacuum along +z. The slab is periodic in its plane, so two bonded atoms may be printed a cell apart. The minima and saddles are r²SCAN+rVV10's.", "the path's start": "Al124 6.25 3.63 14.22; Al130 8.13 1.47 14.55; O151 7.79 3.07 15.59; Al155 9.17 4.17 16.04; H163 7.22 2.96 16.38; O170 9.50 4.20 17.78; H177 10.30 3.72 18.02; Al183 8.35 4.32 19.31; C184 6.86 3.15 18.66; H185 7.28 2.18 18.37; H186 6.25 3.54 17.83; H187 6.14 2.94 19.46; C188 9.48 3.50 20.69; H189 9.77 2.47 20.43; H190 8.97 3.43 21.66; H191 10.40 4.06 20.87; C192 7.92 6.24 19.35; H193 8.85 6.82 19.46; H194 7.44 6.54 18.41; H195 7.25 6.55 20.16", "the saddle": "Al124 6.27 3.61 14.32; Al130 8.12 1.50 14.61; O151 7.77 3.07 15.63; Al155 9.15 4.15 15.93; H163 7.39 3.11 16.81; O170 9.58 4.24 17.67; H177 10.40 3.76 17.86; Al183 8.30 4.08 18.99; C184 6.82 2.90 18.11; H185 7.01 1.83 18.20; H186 5.87 3.06 17.59; H187 6.47 3.17 19.13; C188 9.11 2.99 20.39; H189 9.37 1.99 20.02; H190 8.44 2.84 21.25; H191 10.02 3.44 20.79; C192 7.61 5.89 19.27; H193 8.41 6.52 19.68; H194 7.27 6.36 18.34; H195 6.78 5.97 19.98", "the path's end": "Al124 6.30 3.60 14.33; Al130 8.11 1.51 14.55; O151 7.71 3.04 15.41; Al155 9.01 4.04 15.91; H163 6.50 3.89 18.13; O170 9.23 3.58 17.69; H177 9.56 2.66 17.66; Al183 8.94 4.22 19.33; C184 6.39 3.58 19.17; H185 7.10 2.78 19.41; H186 5.42 3.10 19.28; H187 6.46 4.44 19.85; C188 9.55 3.03 20.72; H189 9.46 1.98 20.42; H190 9.01 3.15 21.66; H191 10.61 3.21 20.93; C192 8.70 6.13 19.22; H193 9.66 6.60 18.99; H194 8.00 6.38 18.42; H195 8.32 6.58 20.15"}, "notes_on_the_results": {"doubts": ["Off the path, the search met a minimum at -1.63 eV in r²SCAN+rVV10, in which bonds have already changed (H163–O174 formed, and O151–H163 parted). So there may be an easier way, and no value counts from it.", "The products apart lie below the path's end, so the surface or the molecule has rearranged, and the desorption energy is no plain binding energy.", "Another proposed path, which might be lower, came to nothing in DFT. The path has a hump, at which no saddle was found."]}, "run_times": ["search for the step's paths with the learned potential PET-MAD and D3(BJ) (195 atoms): 12,717 s on 16 vCPUs (AMD EPYC).", "first guesses at the step's saddles with the learned potential PET-MAD and D3(BJ) (195 atoms): 845 s on 16 vCPUs (AMD EPYC).", "searches for saddles and their ends with a learned potential, and not DFT, 3 runs (195 atoms): 59 to 428 s each on one shared H100.", "turning groups about their bonds, with no energies: 5 s on 4 vCPUs (AMD EPYC).", "relaxations with a learned potential, and not DFT, 2 runs (190 to 195 atoms): 68 to 88 s each on one shared H100.", "checks of the proposed structures with the learned potential PET-MAD and D3(BJ), 2 runs (195 atoms): 75 to 450 s each on 8 vCPUs (AMD EPYC, Intel Xeon).", "r²SCAN+rVV10 relaxation in VASP, with the learned potential PET-MAD choosing the steps, 10 runs (182 to 195 atoms): 527 to 2,034 s each on 32 vCPUs (AMD EPYC, Intel Xeon).", "r²SCAN+rVV10 single point in VASP, after a rough start in RPBE, 13 runs (182 to 195 atoms): 344 to 767 s each on 32 vCPUs (AMD EPYC, Intel Xeon).", "r²SCAN+rVV10 relaxation of a molecule in VASP, with the learned potential PET-MAD choosing the steps, 3 runs (5 to 13 atoms): 74 to 1,055 s each on 8 vCPUs (AMD EPYC, Intel Xeon).", "r²SCAN+rVV10 single point of a molecule in VASP, after a rough start in RPBE, 3 runs (5 to 13 atoms): 93 to 161 s each on 8 vCPUs (AMD EPYC, Intel Xeon).", "r²SCAN+rVV10 search for saddles and their ends in VASP, with the learned potential PET-MAD choosing the steps (195 atoms): 79,854 s on 32 vCPUs (AMD EPYC).", "search for the lowest product with the learned potential PET-MAD and D3(BJ) (195 atoms): 799 s on 16 vCPUs (AMD EPYC).", "relaxations with the learned potential PET-MAD and D3(BJ) (190 atoms): 306 s on 16 vCPUs (AMD EPYC).", "rev-vdW-DF2 single point in VASP, after a rough start in RPBE, 7 runs (182 to 195 atoms): 291 to 408 s each on 16 vCPUs (AMD EPYC, Intel Xeon).", "RPBE single point in VASP, after a rough start in RPBE, 7 runs (182 to 195 atoms): 358 to 441 s each on 16 vCPUs (AMD EPYC).", "HSE06-D3(BJ) single point in VASP, after a rough start in RPBE, 7 runs (182 to 195 atoms): 818 to 1,850 s each on 32 vCPUs (AMD EPYC, Intel Xeon).", "rev-vdW-DF2 single point of a molecule in VASP, after a rough start in RPBE, 2 runs (5 to 13 atoms): 32 to 67 s each on 8 vCPUs (AMD EPYC).", "RPBE single point of a molecule in VASP, after a rough start in RPBE, 2 runs (5 to 13 atoms): 24 to 40 s each on 8 vCPUs (AMD EPYC).", "HSE06-D3(BJ) single point of a molecule in VASP, after a rough start in RPBE, 2 runs (5 to 13 atoms): 32 to 89 s each on 8 vCPUs (AMD EPYC).", "r²SCAN+rVV10 force constants by finite differences in VASP, 6 runs (182 to 195 atoms): 5,988 to 20,502 s each on 32 vCPUs (AMD EPYC, Intel Xeon).", "r²SCAN+rVV10 force constants by finite differences in VASP, 2 runs (5 to 13 atoms): 748 to 3,906 s each on 8 vCPUs (AMD EPYC)."]}